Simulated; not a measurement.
{"formula": "CuPdPt2O6", "space_group": "Cmmm", "property": "relaxed structure and formation energy", "method": {"name": "r²SCAN", "program": "our DFT code", "known_error": "On oxides and halides in our tests, it missed measured formation enthalpies by 0.07 eV per atom and volumes by 1% on average. Its competing phases and elements may have used any of our builds. Put on one zero, their energies agreed within 0.13 meV per atom in nine of ten, but about one magnetic run in fifty ended in another state."}, "notes": ["A learned potential took the relaxation's first steps, and DFT finished it. No distortion of lower symmetry was looked for, except any that an order of spins or orbitals brings, so the crystal may be unstable against one.", "The values with spin–orbit coupling rest on a further run, with no atom moved and the spins started along c. All the others leave it out. In our tests on six compounds, our DFT code and VASP differed by 0.01 eV per atom on average in the coupling's effect on the formation energy.", "The hull is built from a list of measured and predicted phases of these elements, in the same method. Most of those were relaxed by a learned potential and then loosely by DFT, which in a few left the potential's cell as it was.", "In our tests the cohesive energies of 22 transition metals missed by 0.4 eV per atom on average, and a compound carries its elements' errors in proportion.", "A label such as O1 counts that element's sites, in the structure's order.", "The formation energy is relative to fcc Cu, fcc Pd (ferromagnetic in r²SCAN, unlike the real metal; the moments lower that metal by about 10 meV per Pd atom), fcc Pt and O₂ molecules.", "Our list of phases has no other structure of this formula, so none was compared.", "r²SCAN binds monovalent Cu in oxides too weakly against divalent Cu and the metal, by about 0.1 eV for each Cu atom in our test against measurement. So it makes Cu₂O unstable against CuO and Cu, though the real one is stable.", "Without a U, r²SCAN can turn an insulating oxide or halide with moments into a metal.", "r²SCAN can give a metal moments that are too large, or that the real one lacks, and can choose the wrong order."], "caution": "Some of these results are doubtful; see the notes after them.", "structure": {"cell": {"a": 7.115, "b": 9.955, "c": 3.135}, "sites": [["Cu", "2a", 0, 0, 0], ["Pd", "2b", 0.5, 0, 0], ["Pt", "4f", 0.25, 0.25, 0.5], ["O", "4j", 0, 0.1451, 0.5], ["O", "8p", 0.2075, 0.371, 0]], "relaxed_in": "r²SCAN", "before_relaxation": {"source": "a calculated one from the Open Quantum Materials Database", "space_group": "Cmmm", "cell": {"a": 7.142, "b": 10.011, "c": 3.145}, "sites": [["Cu", "2a", 0, 0, 0], ["Pd", "2b", 0.5, 0, 0], ["Pt", "4f", 0.25, 0.25, 0.5], ["O", "4j", 0, 0.1448, 0.5], ["O", "8p", 0.209, 0.3717, 0]]}}, "values": {"formation_energy_eV_per_atom": -0.656, "energy_above_hull_meV_per_atom": 4, "cohesive_energy_eV_per_atom": 4.3, "band_gap_eV": 0.0, "states_at_fermi_level_per_eV_per_atom": 0.19, "unenhanced_sommerfeld_coefficient_mJ_per_K2_per_mol_of_atoms": 0.44, "density_g_per_cm3": 9.81, "volume_Å3_per_atom": 11.1, "magnetic_order": "antiferromagnetic", "kind_of_order_is_decided_in_this_method": true, "net_moment_μB_per_formula_unit": 0.0, "formation_energy_with_spin_orbit_eV_per_atom": -0.67, "band_gap_with_spin_orbit_eV": 0.0, "states_at_fermi_level_with_spin_orbit_per_eV_per_atom": 0.2, "dimensions_of_bonding": 3, "is_polar": false, "nearest_neighbours_Å": {"Pd–O": 1.96, "Pt–O": 2.0, "Cu–O": 2.13}, "neighbours": {"Cu": "8 O (4 at 2.13 and 4 at 2.45 Å) [distorted CuO₈ cube]", "Pd": "4 O at 1.96 Å [PdO₄ square, angles 82 to 98°]", "Pt": "6 O (4 at 2.00 and 2 at 2.06 Å) [PtO₆ octahedron, angles 77 to 103°]", "O1": "2 Pt at 2.06 Å and 2 Cu at 2.13 Å", "O2": "1 Pd at 1.96 Å, 2 Pt at 2.00 Å and 1 Cu at 2.45 Å"}, "shortest_distances_of_other_pairs_Å": {"Cu–Cu": 3.14, "Pd–Pd": 3.14, "Pt–Pt": 3.14, "Cu–Pt": 3.44, "Pd–Pt": 3.44, "Cu–Pd": 3.56}, "lowest_mixture_of_other_formulas": [{"formula": "PtO2", "space_group": "Pnnm", "share_of_atoms": 0.6, "formation_energy_eV_per_atom": -0.625, "structure_is_from": "the Materials Project"}, {"formula": "CuPdO2", "space_group": "Pmna", "share_of_atoms": 0.4, "formation_energy_eV_per_atom": -0.711, "structure_is_from": "the Materials Project"}], "energy_above_that_mixture_meV_per_atom": 4}, "notes_on_the_results": {"notes": ["The states at the Fermi level are averaged over about 0.1 eV. Its bands overlap so little that this average may be what gives it most of them, so they and the Sommerfeld coefficient are only rough.", "In a separate calculation of its elastic constants at 0 K, a strain lowered the structure's energy, so it came out mechanically unstable. These values are for it undistorted.", "Through its 8 O, Cu shares edges with 2 Cu, 2 Pd and 8 Pt. Through its 4 O, Pd shares edges with 2 Cu, and corners with 8 Pt. Through its 6 O, Pt shares edges with 4 Cu and 2 Pt, and corners with 4 Pd and 2 Pt (Pt–O–Pt 119°).", "The relaxed crystal is itself among the listed phases, one from OQMD.", "It has no gap, as the valence and conduction bands overlap, by at least 0.09 eV.", "With spin–orbit coupling it has no gap, as the valence and conduction bands overlap by at least 0.08 eV. Without it there is none, as they overlap by at least 0.09 eV. The two overlaps come from different k-points, so a change in them needn't all be the coupling's."]}, "run_times": {"relaxation_and_ground_state": ["The learned potential PET-MAD, first guess at the structure, which DFT may not use (10 atoms): 15 s on 4 vCPUs (AMD EPYC).", "Our DFT code, r²SCAN single point (10 atoms, 96 k-points, spin-polarised): 22 s on 4 vCPUs (AMD EPYC).", "Our DFT code, r²SCAN relaxation, 2 runs (spin-polarised, 5 steps): 10 s (10 atoms, 360 k-points) and 31 s (20 atoms, 384 k-points) on 16 vCPUs (AMD EPYC).", "Our DFT code, r²SCAN single point, 6 runs (10 atoms, 288 k-points, light settings): from 13 s to 21 s (spin-polarised) on 4 vCPUs (AMD EPYC), summing to 1.9 min.", "Our DFT code, r²SCAN single point, 11 runs (spin-polarised): from 11 s (10 atoms, 288 k-points, light settings) to 35 s (40 atoms, 72 k-points, light settings) on 16 vCPUs (AMD EPYC), summing to 3.4 min.", "Our DFT code, r²SCAN single point with band energies, 2 runs (20 atoms, 384 k-points, spin-polarised): 27 s (bands at 9 k-points) and 52 s (bands at 171 k-points) on 16 vCPUs (AMD EPYC).", "Our DFT code, r²SCAN single point with density of states (20 atoms, 75 k-points, 600-point k-mesh for the density of states, spin-polarised): 21 s on 16 vCPUs (AMD EPYC).", "Our DFT code, r²SCAN+SOC single point with density of states (20 atoms, 75 k-points, 600-point k-mesh for the density of states): 3.8 min on 16 vCPUs (AMD EPYC).", "Our DFT code, r²SCAN+SOC single point with band energies (20 atoms, 75 k-points, bands at 11 k-points): 2.0 min on 16 vCPUs (AMD EPYC).", "Together these used 3.3 vCPU-hours."]}}